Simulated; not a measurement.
{"formula": "Ba6AgBi2I3", "space_group": "C2/m", "property": "band gap", "method": {"name": "HSE06, without phonons or spin–orbit coupling", "program": "dft", "known_error": "In our tests HSE06 left no gap in two magnets that are measured to have one of about 1 eV or more."}, "notes": ["The calculation keeps the crystal's symmetry, so it could miss a gap that needs orbitals or charges to order, or atoms to pair.", "The remaining notes are on the crystal's structure and ground state.", "r²SCAN+rVV10 can give a metal moments that are too large, or that the real one lacks, and can choose the wrong order."], "caution": "The crystal's structure or ground state is in some doubt; see the notes after the results.", "values": {"band_gap_eV": 0.0, "sizes_of_the_largest_moments_within_atomic_spheres_μB": {"Ag": 0.12}}, "structure": {"cell": {"a": 21.927, "b": 5.02, "c": 10.066, "beta": 105.21}, "sites": [["Ba", "4i", 0.1571, 0, 0.0896], ["Ba", "4i", 0.1731, 0, 0.5685], ["Ba", "4i", 0.4998, 0, 0.7653], ["Ag", "2a", 0, 0, 0], ["Bi", "4i", 0.338, 0, 0.6736], ["I", "2c", 0, 0, 0.5], ["I", "4i", 0.3283, 0, 0.1668]], "relaxed_in": "r²SCAN+rVV10", "starting_structure": "a calculated one from the Alexandria database"}, "ground_state": {"method": "r²SCAN+rVV10", "program": "dft", "energy_above_hull_meV_per_atom": 42, "band_gap_eV": 0.0, "band_gap_with_spin_orbit_eV": 0.0, "magnetic_order": "ferromagnetic", "kind_of_order_is_decided_in_this_method": false}, "notes_on_the_results": {"notes": ["It isn't counted as a half-metal in HSE06: the minority spin has a gap of 1.26 eV, but the Fermi level lies at or beyond its upper edge.", "The remaining notes are on the crystal's structure and ground state.", "The magnetic order is undecided, since a rougher run with opposed spins, which are slight within the atomic spheres, ended near or below parallel spins and wasn't followed up."]}, "run_times": {"this_property": ["HSE06 single point with band energies (12 atoms, 36 k-points, bands at 9 k-points, spin-polarised): 75 s on 32 vCPUs (Intel Xeon).", "PBEsol+U single point (12 atoms, 6 k-points, spin-polarised): 18 s on 4 vCPUs (Intel Xeon).", "HSE06 single point (12 atoms, 36 k-points, spin-polarised): 53 s on 32 vCPUs (Intel Xeon).", "Together these used 69 vCPU-minutes."]}}